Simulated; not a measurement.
{"formula": "EuCdGeSe4", "space_group": "Ama2", "property": "relaxed structure and ground state", "method": {"name": "r²SCAN+D4", "program": "dft", "in_general": "The crystal is relaxed with density functional theory in a plane-wave PAW code, using r²SCAN+D4, with spin. That is r²SCAN, a meta-GGA functional, with the D4 correction for dispersion forces. DFT starts from a learned potential's guess (PET-MAD or PET-OMat) where that lies near the starting structure, and from the starting structure too where the guess goes far. A few collinear magnetic orders are tried wherever a moment survives, and the relaxation keeps the starting symmetry unless such an order lowers it. All this is at 0 K, for perfectly ordered crystals, without zero-point energy, spin–orbit coupling or a Hubbard U. D4 adds an attraction between pairs of atoms, whose strength goes by their elements, their numbers of neighbours and their estimated charges, and a term for triples. For many elements the pairs' strength can change abruptly with the number of neighbours, which put steps of up to 40 meV per atom in the energies of their measured crystals as we scaled the cells. Such steps turned up with Be, Na, Mg, K, Ca, Cr, Mn, Fe, Co, Ni, Rb, Sr, Tc, Ru, Pd, In, Sn, Cs, Ba, Eu, Re, Os, Tl and Pb, though seldom with some of them. Smaller ones, of up to about 7 meV per atom, also turned up with some of the other elements, most often Mo and W.", "caveats": ["r²SCAN can make the volume of a compound of divalent Eu 5% too small. It also binds trivalent Eu too weakly, by about 0.6 eV for each Eu atom beyond its usual error, in our test against measurement."]}, "notes": ["r²SCAN can make the volume of a compound of divalent Eu 5% too small. It also binds trivalent Eu too weakly, by about 0.6 eV for each Eu atom beyond its usual error, in our test against measurement.", "The dispersion term of r²SCAN+D4 can change abruptly with an atom's number of neighbours. As we scaled measured crystals' cells, this put steps of up to 4 meV per atom in the energies of some with Eu. We didn't check this crystal or its elements' references for such a step. One could make its cell and energy wrong."], "caution": "Some of these results are doubtful; see the notes after them.", "structure": {"cell": {"a": 10.684, "b": 10.567, "c": 6.701}, "sites": [["Eu", "4a", 0, 0, 0], ["Cd", "4b", 0.25, 0.1682, 0.4403], ["Ge", "4b", 0.25, 0.2817, 0.9885], ["Se", "4b", 0.25, 0.0876, 0.805], ["Se", "4b", 0.25, 0.4381, 0.7416], ["Se", "8c", 0.0724, 0.2704, 0.2021]], "relaxed_in": "r²SCAN+D4", "starting_structure": "a measured one from the Crystallography Open Database", "before_relaxation": {"space_group": "Ama2", "cell": {"a": 10.752, "b": 10.627, "c": 6.674}, "sites": [["Eu", "4a", 0, 0, 0], ["Cd", "4b", 0.25, 0.1682, 0.4393], ["Ge", "4b", 0.25, 0.2798, 0.9868], ["Se", "4b", 0.25, 0.0885, 0.8016], ["Se", "4b", 0.25, 0.4365, 0.7431], ["Se", "8c", 0.0749, 0.2696, 0.2008]]}}, "values": {"volume_Å3_per_atom": 27.02, "density_g_per_cm3": 5.73, "formation_energy_eV_per_atom": -1.036, "band_gap_eV": 0.18, "least_direct_gap_eV": 0.18, "magnetic_order": "antiferromagnetic", "net_spin_moment_μB_per_formula_unit": 0.0, "largest_atomic_spin_moment_μB": 6.86}, "measured": ["The calculation began from the structure of COD 7701945 (Xing et al., Dalton Transactions, 2019, doi:10.1039/C9DT03755A)."], "notes_on_the_results": {"notes": ["Relaxed EuCdGeSe₄: space group Ama2, 14 atoms in the primitive cell, 27.02 Å³ per atom, 5.73 g/cm³", "Neighbours: Eu has 8 Se at 3.11 to 3.25 Å. Cd has 5 Se (4 at 2.59 to 2.77 and 1 at 3.49 Å) and 1 Ge at 3.26 Å [2 more Se at 3.92 Å]. Ge has 4 Se (1 at 2.34, 2 at 2.38 and 1 at 2.39 Å) [GeSe₄ tetrahedron, angles 104 to 117°]. Se1 has 1 Ge at 2.39 Å, 1 Cd at 2.59 Å (Ge–Se–Cd 102°) and 2 Eu at 3.11 Å. Se2 has 1 Ge at 2.34 Å, 2 Cd at 2.77 and 3.49 Å and 2 Eu at 3.19 Å. Se3 has 1 Ge at 2.38 Å, 1 Cd at 2.70 Å (Ge–Se–Cd 79°) and 2 Eu at 3.24 and 3.25 Å. The shortest Eu–Ge distance is 4.00 Å.", "Formation energy: −1.036 eV per atom, from distorted bcc Eu (space group Cmme, antiferromagnetic in r²SCAN+D4), hcp Cd (space group P6_3/mmc), Ge (space group Fd-3m) and trigonal Se (space group P3_121).", "Magnetism: antiferromagnetic, with no net moment. Spins are opposed in half of the Eu–Eu pairs at 5.34 Å and in all at 6.26 Å. The spins form (120) layers 2.4 Å apart, two up and two down. The pairs that Se bridges at over 140° are Eu–Se–Eu at 6.26 Å (149°), all opposed. The moments within atomic spheres, whose radii are about 0.4 of each atom's shortest bond and so grow with it, are Eu ±6.86 μB.", "This is the lowest state found from nine collinear starts. On the structure relaxed from parallel spins, rougher runs with fewer k-points give the states these energies in meV per Eu, by the share of Eu–Eu pairs that are opposed: this order (half at 5.34 Å and all at 6.26 Å), −2.1; all at 5.34 Å and all at 6.26 Å, −2.0; none at 5.34 Å and all at 6.26 Å, −2.0; all at 5.34 Å and half at 6.26 Å, −2.0; parallel, 0. With the full k-points, and relaxed only where that promised a gain, this state lies 2.0 meV per Eu below parallel spins. This order promised next to none, so its structure is the one to which the parallel start relaxed. The list leaves out further states, from −1.8 up.", "Band gap (r²SCAN+D4): 0.18 eV, direct. That is in the zone of the magnetic cell, which is twice as large as the crystal's primitive cell and folds its bands. But r²SCAN puts europium's filled 4f states too high, so the real gap may be much wider."], "on_the_method": {"caveats": ["Band gap (r²SCAN+D4): 0.18 eV, direct. That is in the zone of the magnetic cell, which is twice as large as the crystal's primitive cell and folds its bands. But r²SCAN puts europium's filled 4f states too high, so the real gap may be much wider."]}}, "run_times": {"this_calculation": ["The learned potential PET-OMat, first guess at the structure, which DFT may not use (14 atoms): 11 s on 4 vCPUs (AMD EPYC).", "r²SCAN+D4 single point (14 atoms, 32 k-points, spin-polarised): 33 s on 4 vCPUs (AMD EPYC).", "r²SCAN+D4 single point, 16 runs (spin-polarised): from 13 s (14 atoms, 108 k-points, light settings) to 2.0 min (28 atoms, 128 k-points) on 16 vCPUs, summing to 10 min.", "r²SCAN+D4 relaxation (14 atoms, 108 k-points, spin-polarised, 5 steps): 33 s on 16 vCPUs (AMD EPYC).", "r²SCAN+D4 single point with band energies, 2 runs (28 atoms, 128 k-points, spin-polarised): 77 s (bands at 5 k-points) and 4.1 min (bands at 71 k-points) on 16 vCPUs (AMD EPYC).", "Together these used 4.3 vCPU-hours."]}}